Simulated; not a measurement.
{"formula": "CdZnS2", "space_group": "R3m", "property": "refractive index and optical absorption", "method": {"name": "r²SCAN by independent particles, moved to HSE06's gap, without excitons, local fields, phonons or spin–orbit coupling", "program": "dft", "known_error": "In our tests on 54 crystals with direct gaps over 1.2 eV, it missed the refractive index measured below the gap by 3% on average, while Abbe numbers were about a quarter too high, and absorption near the edge was often only half the measured."}, "notes": ["The onsets share the error of HSE06's gap. In our tests on 150 semiconductors to which it gave 1 to 4 eV, HSE06 missed the measured gap by 0.3 eV on average, and was up to about 1 eV too narrow in ionic ones.", "The remaining notes are on the crystal's structure and ground state.", "The gap in r²SCAN is typically 20 to 30% too narrow, by our tests."], "values": {"refractive_index_at_long_wavelengths": 2.3, "electronic_permittivity": 5.28, "refractive_index_at_589_nm": 2.43, "refractive_index_at_589_nm_by_polarisation": {"across c": 2.42, "along c": 2.46}, "birefringence_at_long_wavelengths": 0.034, "birefringence_at_589_nm": 0.034, "abbe_number": null, "onset_of_direct_absorption_at_1_per_μm_eV": 2.48, "onset_above_band_gap_eV": 0.05, "onset_of_direct_absorption_at_10_per_μm_eV": 3.8, "direct_absorption_at_589_nm_per_μm": 0, "efficiency_of_an_ideal_solar_cell_0.5_μm_thick_by_direct_absorption_percent": 12.3}, "structure": {"cell": {"a": 3.967, "c": 19.701}, "sites": [["Cd", "3a", 0, 0, 0], ["Zn", "3a", 0, 0, 0.4978], ["S", "3a", 0, 0, 0.1285], ["S", "3a", 0, 0, 0.6156]], "relaxed_in": "r²SCAN", "starting_structure": "a calculated one from the Alexandria database"}, "ground_state": {"method": "r²SCAN", "program": "dft", "energy_above_hull_meV_per_atom": 36, "magnetic_order": "none"}, "notes_on_the_results": {"notes": ["Every transition is moved up by 0.61 eV, which makes the least direct gap 2.43 eV, as in HSE06. That is also its band gap.", "The transition across r²SCAN's least direct gap, at Γ, is allowed: its Kane energy 2|p|²/m is 4.92 eV, as a mean over polarisations (7.4 across c and 0.00 along c). That is summed over the 2 transitions within about 0.03 eV of the lowest.", "Some polarisation reaches 1 per μm at 2.46 eV, and at 2.63 eV all of them do, a spread of 0.17 eV. By axis, it is first reached at 2.46 eV across c and 2.63 eV along c.", "Up to 9 eV, the mean ε₂, smoothed by 0.1 eV, has peaks of 11 at 6.8 eV and 7.9 at 8.3 eV.", "The mean index rises by 0.1648 from 656 to 486 nm, for an Abbe number of 8.7, which doesn't count, since the crystal absorbs at or near those wavelengths.", "Sunlight (AM1.5G) offers 7.0 mA/cm² above the band gap of 2.43 eV, of which a film 500 nm thick on a mirror, with no reflection at its front, absorbs 6.3. With only the radiative loss of a perfect absorber with that gap, a film's efficiency would be 12.3%.", "The remaining notes are on the crystal's structure and ground state.", "Another structure of this formula, one built by analogy in space group I-42d, lies 28 meV per atom below the crystal."]}, "run_times": {"this_property": ["HSE06 single point with band energies (4 atoms, 108 k-points, bands at 1 k-point): 10 s on 16 vCPUs (AMD EPYC).", "r²SCAN single point with independent-particle optics (4 atoms, 196 k-points, 40 bands, k·p interpolation between the k-points): 21 s on 4 vCPUs (AMD EPYC).", "r²SCAN single point with independent-particle optics (4 atoms, 196 k-points, 1 k-point for the optics, 8 empty bands): 6 s on 4 vCPUs (AMD EPYC).", "Together these used 4.5 vCPU-minutes."]}}